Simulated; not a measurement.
{"formula": "Cd2(OH)3Cl", "space_group": "Pnma", "property": "effective masses", "method": {"name": "r²SCAN without spin–orbit coupling or phonons, as the bare bands' conductivity masses, averaged over each edge's carriers at 300 K", "program": "The DFT code and BoltzTraP2 26.3.1", "known_error": "In our tests against HSE06 with spin–orbit coupling, r²SCAN's mean masses were 8% off for the electrons of 12 semiconductors and 13% off for the holes of nine, which were mostly too light."}, "notes": ["A carrier's mass is the harmonic mean over directions.", "The distance to the next band is the least at one k-point, among the states within 0.1 eV of the edge.", "The remaining notes are on the crystal's structure and ground state.", "The gap in r²SCAN is typically 20 to 30% too narrow, by our tests."], "structure": {"cell": {"a": 6.806, "b": 7.456, "c": 9.932}, "sites": [["Cd", "4a", 0, 0, 0], ["Cd", "4c", 0.1861, 0.25, 0.2632], ["O", "4c", 0.1803, 0.25, 0.0278], ["O", "8d", 0.061, 0.5526, 0.7812], ["H", "4c", 0.3092, 0.25, 0.9873], ["H", "8d", 0.079, 0.0487, 0.7219], ["Cl", "4c", 0.1908, 0.25, 0.5394]], "relaxed_in": "r²SCAN", "starting_structure": "a calculated one from the Materials Project"}, "values": {"electron_mass_mₑ": 0.38, "electron_masses_by_direction_mₑ": {"along c": 0.38, "along a": 0.39, "along b": 0.39}, "electron_density_of_states_mass_mₑ": 0.38, "effective_density_of_conduction_states_at_300_K_per_cm3": 5.9e+18, "conduction_bottom_at": "Γ", "distance_to_the_next_conduction_band_eV": 1.9, "hole_mass_mₑ": 2.6, "hole_masses_by_direction_mₑ": {"along b": 1.5, "along c": 2.8, "along a": 6.5}, "hole_density_of_states_mass_mₑ": 2.6, "effective_density_of_valence_states_at_300_K_per_cm3": 1.1e+20, "valence_top_at": "Γ", "distance_to_the_next_valence_band_eV": 0.06}, "ground_state": {"method": "r²SCAN", "program": "dft", "energy_above_hull_meV_per_atom": 0, "magnetic_order": "none"}, "run_times": {"this_property": ["r²SCAN single point with band energies, 6 runs (36 atoms, 24 k-points): from 11 s (bands at 26 k-points) to 51 s (bands at 320 k-points) on 16 vCPUs (AMD EPYC), summing to 3.4 min.", "BoltzTraP2, band interpolation and Boltzmann transport (36 atoms, 6 bands, 378 irreducible k-points): 9 s on 4 vCPUs (AMD EPYC).", "Together these used 55 vCPU-minutes."]}}